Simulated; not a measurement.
{"formula": "BaLaO2I", "space_group": "P2_1/m", "property": "refractive index and optical absorption", "method": {"name": "r²SCAN+rVV10 by independent particles, moved to HSE06's gap, without excitons, local fields, phonons or spin–orbit coupling", "program": "dft", "known_error": "In our tests on 54 crystals with direct gaps over 1.2 eV, it missed the refractive index measured below the gap by 3% on average, while Abbe numbers were about a quarter too high, and absorption near the edge was often only half the measured."}, "notes": ["If p, d or f levels of I form a band edge, spin–orbit coupling mixes them, which can brighten a weak or forbidden transition, though not one that parity forbids, and can shrink the spread between polarisations. r²SCAN+rVV10 misplaces the f levels of La, so the transitions from or to them are unreliable.", "Coordinates of k are in the reciprocal axes of the conventional cell.", "The remaining notes are on the crystal's structure and ground state.", "The gap in r²SCAN+rVV10 is typically 20 to 30% too narrow, by our tests."], "caution": "Some of these results are doubtful; see the notes after them.", "values": {"refractive_index_at_long_wavelengths": 1.93, "electronic_permittivity": 3.74, "refractive_index_at_589_nm": 1.98, "refractive_index_at_589_nm_by_polarisation": {"nearly perpendicular to the bc plane": 1.95, "along b": 1.98, "at 6° from c": 2.01}, "birefringence_at_long_wavelengths": 0.06, "birefringence_at_589_nm": 0.065, "abbe_number": 30, "onset_of_direct_absorption_at_1_per_μm_eV": 5.08, "onset_above_band_gap_eV": 0.23, "onset_of_direct_absorption_at_10_per_μm_eV": 5.62, "direct_absorption_at_589_nm_per_μm": 0, "efficiency_of_an_ideal_solar_cell_0.5_μm_thick_by_direct_absorption_percent": 0.0}, "structure": {"cell": {"a": 7.596, "b": 4.4, "c": 8.581, "beta": 106.55}, "sites": [["Ba", "2e", 0.1713, 0.25, 0.4231], ["La", "2e", 0.1427, 0.25, 0.9078], ["O", "2e", 0.9801, 0.25, 0.1028], ["O", "2e", 0.9992, 0.25, 0.644], ["I", "2e", 0.5486, 0.25, 0.2387]], "relaxed_in": "r²SCAN+rVV10", "starting_structure": "a calculated one from the Alexandria database"}, "ground_state": {"method": "r²SCAN+rVV10", "program": "dft", "energy_above_hull_meV_per_atom": 39, "magnetic_order": "none"}, "notes_on_the_results": {"notes": ["Every transition is moved up by 0.77 eV, which makes the least direct gap 5.04 eV, as in HSE06. The band gap in HSE06 is 4.85 eV, and without phonons nothing is absorbed between the two.", "The transition across r²SCAN+rVV10's least direct gap, at a point near k = (0.45, 0.42, 0.16), is weak: its Kane energy 2|p|²/m is 0.03 eV, as a mean over polarisations. The first transition at that point whose mean Kane energy is 1 eV or more lies 1.72 eV higher.", "Some polarisation reaches 1 per μm at 5.05 eV, and at 5.34 eV all of them do, a spread of 0.29 eV. The first polarisation lies along b and the last nearly perpendicular to the bc plane, 90° apart.", "Up to 12 eV, the mean ε₂, smoothed by 0.1 eV, has a peak of 7.1 at 7.0 eV.", "Spin–orbit coupling, which is left out, narrows the least direct gap by 0.17 eV, and may move the onsets by as much.", "The onsets share the error of HSE06's gap. In our tests on crystals other than halides to which it gave 4 to 6 eV, HSE06 missed 14 measured band gaps by 0.4 eV on average, nearly always too narrow, and 28 edges of absorption by as much, either way."]}, "run_times": {"this_property": ["HSE06 single point with band energies (10 atoms, 30 k-points, bands at 10 k-points): 16 s on 16 vCPUs (Intel Xeon).", "r²SCAN+rVV10 single point with independent-particle optics (10 atoms, 72 k-points, 36-point k-mesh for the optics, 134 bands, k·p interpolation between the k-points): 1.8 min on 4 vCPUs (Intel Xeon).", "r²SCAN+rVV10 single point with independent-particle optics (10 atoms, 72 k-points, 1 k-point for the optics, 59 empty bands): 36 s on 4 vCPUs (Intel Xeon).", "Together these used 14 vCPU-minutes."]}}